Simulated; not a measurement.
{"formula": "MgCoGe2", "space_group": "Cmcm", "property": "electric field gradients and quadrupole couplings", "method": {"name": "r²SCAN", "program": "dft", "known_error": "In our tests on 74 crystals, 83 quadrupole couplings of various elements lay typically 10% from the measured ones, and within 25% four times in five, though small ones can be far off."}, "notes": ["The gradients are for atoms at rest. Vzz is the tensor's principal value of largest size. A coupling is the size of eQVzz/h, for the isotope's tabulated quadrupole moment Q (Stone, IAEA, INDC(NDS)-0833, 2021).", "The remaining notes are on the crystal's structure and ground state.", "r²SCAN puts the magnetic metals Cr, Fe and Co too low in energy beside many of their compounds, so one that has been made can seem unstable, most of all where that element is among its competing phases."], "caution": "Some of these results are doubtful; see the notes after them.", "structure": {"cell": {"a": 3.641, "b": 9.208, "c": 7.182}, "sites": [["Mg", "4c", 0, 0.0626, 0.25], ["Co", "4c", 0, 0.7827, 0.25], ["Ge", "8f", 0, 0.3528, 0.0446]], "relaxed_in": "r²SCAN", "starting_structure": "a calculated one from the Alexandria database"}, "values": {"sites": {"Mg": {"Vzz_1e21_V_per_m2": -2.12, "asymmetry": 0.88, "isotope": "25Mg", "quadrupole_coupling_size_MHz": 10.2, "highest_NQR_line_MHz": 2.76}, "Co": {"Vzz_1e21_V_per_m2": 0.58, "asymmetry": 0.02, "Vzz_axis": "along c", "isotope": "59Co", "quadrupole_coupling_size_MHz": 5.87, "highest_NQR_line_MHz": 1.26}, "Ge": {"Vzz_1e21_V_per_m2": 10.5, "asymmetry": 0.2, "isotope": "73Ge", "quadrupole_coupling_size_MHz": 49.5, "highest_NQR_line_MHz": 8.23}}}, "ground_state": {"method": "r²SCAN", "program": "dft", "energy_above_hull_meV_per_atom": 63, "magnetic_order": "none"}, "notes_on_the_results": {"notes": ["By Löwdin's projections, Co's d orbitals hold 8.11 electrons, and dxy + dx²−y² − (dxz + dyz)/2 − dz² is +0.17, with z along the axis of Vzz. These counts move charge from anions to cations, so they compare only between sites with like neighbours, and to about 0.03 electron. A positive imbalance makes Vzz more positive, but uneven p orbitals, which aren't counted, often outweigh it.", "At Mg and Ge, a coarser mesh of k-points may change the gradient by up to a quarter, or by 0.04 × 10²¹ V/m² where it is small.", "Where the asymmetry is near 1, Vzz's sign and axis say little."]}, "run_times": {"this_property": ["r²SCAN single point with electric field gradients, 2 runs (8 atoms): 14 s (1,680 k-points) and 22 s (3,402 k-points) on 16 vCPUs (AMD EPYC).", "r²SCAN single point (8 atoms, 800 k-points): 36 s on 4 vCPUs (AMD EPYC).", "Together these used 12 vCPU-minutes."]}}